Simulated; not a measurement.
{"formula": "Co2Pt2GeSi", "space_group": "P4mm", "property": "magnetocrystalline anisotropy and orbital moments", "method": {"name": "r²SCAN with spin–orbit coupling, in the projected form, by second variation, summed by tetrahedra, without the spins' canting", "program": "dft", "known_error": "On 20 ferromagnetic metals in our tests, given their measured structures and orders, it had the measured easy direction for 16 and the anisotropy constant within a factor of two for 10, but another order can reverse its sign. r²SCAN has no unique form for spins that can tilt. On 60 random magnets with small cells, in the DFT code but with smearing, older PAW data and coarser k-meshes, the spin–orbit part in its multicollinear form, which we trust less, differed from the projected form's by a median of 21%, and had the other sign for 6."}, "notes": ["The anisotropy field is 2K/M, the magnetic hardness is √(K/μ₀M²), and the bound on the energy product is for a coercivity as large as that field.", "With so heavy an element, second variation can be a third off a self-consistent result.", "The anisotropy is for 0 K, and includes the dipolar energy. We haven't tested the orbital moments against measurements.", "An element's sites are numbered as they come in the structure.", "The remaining notes are on the crystal's structure and ground state.", "r²SCAN puts the magnetic metals Cr, Fe and Co too low in energy beside many of their compounds, so one that has been made can seem unstable, most of all where that element is among its competing phases.", "r²SCAN can give a metal moments that are too large, or that the real one lacks, and can choose the wrong order."], "caution": "The crystal's structure or ground state is in some doubt; see the notes after the results.", "structure": {"cell": {"a": 3.592, "c": 6.123}, "sites": [["Co", "2c", 0.5, 0, 0], ["Pt", "1a", 0, 0, 0.3408], ["Pt", "1b", 0.5, 0.5, 0.6141], ["Ge", "1a", 0, 0, 0.744], ["Si", "1b", 0.5, 0.5, 0.2305]], "relaxed_in": "r²SCAN", "starting_structure": "a calculated one from the Open Quantum Materials Database"}, "values": {"anisotropy_constant_MJ_per_m3": 0.41, "anisotropy_energy_meV_per_magnetic_atom": 0.1, "easy_axis": "c", "direction_is_clear_of_the_k_point_error": true, "anisotropy_field_T": 3.9, "magnetic_hardness_parameter": 2.74, "bound_on_the_energy_product_kJ_per_m3": 14, "spin_magnetisation_T": 0.26, "orbital_moments_μB": {"spins along c": {"Co": 0.028, "Pt1": 0.002, "Pt2": -0.003, "Ge": 0.002, "Si": 0.003}, "spins along a": {"Co": 0.05, "Pt1": 0.018, "Pt2": -0.008, "Ge": 0.004, "Si": 0.002}}}, "ground_state": {"method": "r²SCAN", "program": "dft", "energy_above_hull_meV_per_atom": 119, "magnetic_order": "ferromagnetic", "kind_of_order_is_decided_in_this_method": false}, "notes_on_the_results": {"notes": ["Spin–orbit coupling is added to the collinear state by second variation. In r²SCAN the spin moments within atomic spheres are Co 1.00, Pt1 0.04, Ge −0.06, Si −0.04 μB.", "The easy axis is c. Spins at right angles to it, along a, cost 0.101 meV per magnetic atom more, so K = 0.41 MJ/m³, to within about 0.12 from the k-points and how they are summed.", "In meV per magnetic atom, the energy along a less that along c is made of +0.095 from spin–orbit coupling in second variation with smearing, +0.018 from removing the smearing and −0.012 from the dipolar fields between the atoms (without a sample's shape). Half the change in each element's spin–orbit energy is Co −0.013, Pt +0.056, Ge +0.035, Si +0.001. That splits what two elements cause together equally between them, and would add up to the first part if second order were exact.", "Orbital moments are means over a site's atoms, projected on orthogonalised (Löwdin) atomic orbitals, in second variation, and positive where parallel to the atom's spin.", "The dipolar part is summed over the spin density of the run without spin–orbit coupling. It leaves out each atom's field on itself, taking an atom to be all the points that lie nearest to it. With touching spheres as the atoms, it would be −0.011 meV per magnetic atom, in place of −0.012.", "In its projected form, r²SCAN sees the spin density only along the direction that is being tested, so a tilt of the spins away from that direction has no exchange field. Symmetry lets the spins cant when they lie along some of these directions. The projected form leaves out the energy of that canting, which can exceed the whole anisotropy, and reverse its sign.", "The finest k-mesh has 13,122 points. The directions' energies are summed on it by tetrahedra, which have no smearing but converge more slowly with the k-mesh. The density, the spin and orbital moments and the elements' shares have a Gaussian smearing of 0.1 eV. The PAW data and the cutoff, of 627 eV, are the defaults of the DFT code.", "The remaining notes are on the crystal's structure and ground state.", "The magnetic order is undecided, since the lowest states are too close to rank with confidence."]}, "run_times": {"this_property": ["r²SCAN single point (6 atoms, 486 k-points, spin-polarised): 37 s on 4 vCPUs (Intel Xeon).", "NumPy and SciPy, dipolar sum over the spin density: 4 s on 4 vCPUs (Intel Xeon).", "r²SCAN single point with force-theorem magnetic anisotropy, continued from the converged state, 2 runs (6 atoms, 486 k-points, spin-polarised): 4.0 min (3,888-point k-mesh for the non-self-consistent bands) and 8.2 min (13,122-point k-mesh for the non-self-consistent bands) on 4 vCPUs (Intel Xeon).", "Together these used 51 vCPU-minutes."]}}